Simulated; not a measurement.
{"formula": "Cu2MgSnTe4", "space_group": "I-4", "property": "point defect", "of": {"defect": "Nd on Cu's site", "site": ["Cu", "2c", 0, 0.5, 0.25]}, "method": {"name": "HSE06 supercell at one k-point, with the atoms held where r²SCAN+rVV10 left them after a search in PBEsol, and corrected for its size, with the 4f electrons of Nd held in the core, as many as Nd³⁺ has", "program": "VASP 6.6.1, with our DFT code for the band gap and the permittivities, our DFT code for the step to the valence-band top, and pydefect 0.10.1 for the correction", "known_error": "This sort of defect wasn't checked systematically, but donors' levels deeper than 0.1 eV were 0.3 eV from measured ones on average, and anion vacancies' 0.5 eV; any level at which the 4f shell of Nd gains or loses an electron is missing, and so is any charge that needs one. Any check of this hybrid's levels against measurement, here or in the notes, used r²SCAN's step from the supercell's highest filled level to the valence-band top. None was repeated with the hybrid's own step, which is used here. That step is calculated in our DFT code, and is taken to be the same in VASP."}, "notes": ["Charges from +2 to 0 were calculated, in a supercell of 48 atoms whose images lie 11.6 Å apart. There, at one mean-value k-point, away from Γ, VASP relaxed 15 defect structures with PBEsol, and then, with r²SCAN+rVV10, the best at each charge that the defect held. A relaxation stops, often at its first step in the second functional, once it is predicted to gain under 4 meV more in the first or 8 meV in the second, and that gain is counted. One that runs out of steps may have up to 50 meV left. The size correction (after Kumagai and Oba) uses a static permittivity of 11.8 to 12.0 by axis, from our DFT code's perturbation theory with r²SCAN. That functional gives this crystal a direct gap of only 0.30 eV, so the permittivity is a rough one, from a coarse k-mesh that avoids the points of high symmetry. Of two sites it is on the one that is lowest at a charge of +2, by 0.12 eV in PBEsol. Its other charges were started only there, and on another site its levels may differ.", "The remaining notes are on the crystal's structure and ground state.", "The ground state's two gaps alone don't show whether spin–orbit coupling has inverted the bands.", "r²SCAN+rVV10 puts Cu's and Ag's filled d levels too high, so such a compound's gap is typically 0.6 to 1.1 eV too narrow, and can close.", "With spin–orbit coupling a gap in r²SCAN+rVV10 is usually too narrow, unless the bands are inverted, so it needn't be nearer the real one than the gap without."], "caution": "Some of these results are doubtful; see the notes after them.", "structure": {"cell": {"a": 6.178, "c": 12.358}, "sites": [["Cu", "2a", 0, 0, 0], ["Cu", "2c", 0, 0.5, 0.25], ["Mg", "2b", 0, 0, 0.5], ["Sn", "2d", 0, 0.5, 0.75], ["Te", "8g", 0.2196, 0.2509, 0.1233]], "relaxed_in": "r²SCAN+rVV10", "starting_structure": "a calculated one from the Open Quantum Materials Database"}, "values": {"host_band_gap_eV": 0.71, "stable_charges": [2, 0], "further_charges_may_be_stable": true, "transition_levels": [{"charges": "+2/0", "above_valence_band_eV": 0.35, "below_conduction_band_eV": 0.36}]}, "ground_state": {"method": "r²SCAN+rVV10", "program": "our DFT code", "energy_above_hull_meV_per_atom": 30, "magnetic_order": "none"}, "notes_on_the_results": {"notes": ["VASP then ran HSE06 on three of the defect's structures and on the perfect cell, with the atoms held. Those are the states that were stable in r²SCAN or might become so, and the hybrid hasn't tested any other charge. The valence-band top is the perfect cell's highest level, moved by HSE06's own step from its k-point to the true top, and the gap of 0.7 eV is HSE06's by our DFT code. These values leave out spin–orbit coupling, which narrows the ground state's gap by 0.15 eV. The step from the perfect cell's highest filled level to the valence-band top is 0.36 eV, by two HSE06 runs in our DFT code on r²SCAN+rVV10's structures: the perfect supercell at its one k-point, and the crystal's own cell on a k-mesh. Having only one k-point shifts that level, usually downwards through the exact exchange, and counting the step from it cancels that error.", "As the Fermi level rises through the gap, the defect's charge goes from +2 to 0. (+2/0) lies 0.35 eV above the valence-band top and 0.36 eV below the conduction-band bottom. It takes more than one electron at once, but there the charge +1 lies 0.03 eV higher, so near that a negative U isn't shown. No negative state was found to be stable in the gap.", "Counting from the valence-band top, the study from r²SCAN+rVV10's energies, in the same gap, has (+2/+1) at 0.36 eV; (+1/0) at 0.39 eV.", "At a charge of +2, it has 5 Te at 2.96 to 3.55 Å, 1 Cu at 3.06 Å, 1 Mg at 3.48 Å and 1 Sn at 3.48 Å, where Cu had 4 Te at 2.58 Å (of which 1 Te is now 4.09 Å away), and lies 1.8 Å off the site. At a charge of 0, it has 1 Sn at 3.00 Å, 1 Cu at 3.05 Å, 6 Te at 3.06 to 3.44 Å and 1 Mg at 3.42 Å, where Cu had 4 Te at 2.58 Å (of which 1 Te is now 4.56 Å away), and lies 2.3 Å off the site, and two Te have formed a bond of 3.30 Å.", "The 4f electrons of Nd are held in the core, so any band edge, level or trapping that they would bring is left out. No run was made at a negative charge, since the search stops where PBEsol shows no level of the defect's own for more electrons, so such a state isn't ruled out. Not every starting structure settled in the search for a distortion that traps an electron at a charge of +2, so a lower state at a charge of +1 may have been missed.", "At a charge of 0 it has moved so far that it is really an interstitial beside a vacancy. Only the nearest neighbours are listed, so longer bonds may be left out."]}, "run_times": {"this_property": ["Our DFT code, r²SCAN single point, 2 runs (8 atoms): 8 s (36 k-points) and 13 s (144 k-points) on 4 vCPUs (AMD EPYC).", "Our DFT code, r²SCAN single point with band energies, 3 runs (8 atoms, 5×5×5 k-mesh): from 11 s (bands at 3 k-points) to 29 s (bands at 80 k-points) on 4 vCPUs (AMD EPYC), summing to 53 s.", "Our DFT code, HSE06 single point with band energies, 2 runs (8 atoms, 75 k-points): 70 s (bands at 3 k-points) and 91 s (bands at 2 k-points) on 16 vCPUs.", "Our DFT code, HSE06 single point (8 atoms, 75 k-points): 54 s on 16 vCPUs (Intel Xeon).", "Our DFT code, r²SCAN single point with band energies (8 atoms, 75 k-points, bands at 4 k-points): 14 s on 4 vCPUs (Intel Xeon).", "Our DFT code, r²SCAN DFPT permittivity and Born charges with their ground state (8 atoms, 32 k-points): 14 min on 4 vCPUs (Intel Xeon).", "Our DFT code, r²SCAN DFPT Γ-point phonons with their ground state (8 atoms, 32 k-points): 14 min on 16 vCPUs (Intel Xeon).", "pydefect, finite-size charge corrections, 13 runs: 2 to 4 s each on 4 vCPUs, summing to 32 s.", "Our DFT code, HSE06 single point of the perfect supercell for the step to the valence-band top (48 atoms, 1 k-point): 11 s on 16 vCPUs (Intel Xeon).", "Our DFT code, HSE06 single point with band edges for the step to the valence-band top (8 atoms, 100 k-points): 23 s on 16 vCPUs (Intel Xeon).", "Its runs, timed or not, include those on the perfect crystal, and the semilocal search for the defect's structures."]}}